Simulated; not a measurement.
{"fragment": "SiFI", "formula": "SiFI", "face": "IrSi(011)", "about": "Part of a network of reactions for the thermal atomic layer deposition of IrSi on itself. The slab was cut from the crystal at rev-vdW-DF2's lattice (a = 5.556, b = 3.295, c = 6.265 Å), and is 7.4 Å thick, with its lowest 50% of atoms held and Si outermost. In rev-vdW-DF2 it had the lowest surface energy, by only 1 to 3%, of 38 endings of 9 low-index faces that aren't polar, each in its smallest cell, at chemical potentials midway between those of the film's equilibria with its two neighbouring solids. In rev-vdW-DF2's tests of this slab with Cl, CO and an adatom, a finer k-mesh than the energies' moved an energy of adsorption by up to 0.03 eV (1.6%), and more held layers by 0.07 eV (4.1%), where the percentages are of those energies' mean size.", "method": "Plane-wave PAW DFT. rev-vdW-DF2 made the structures and vibrations, from starts that learned potentials proposed, and r²SCAN+rVV10, optB88-vdW and RPBE are single points on those structures. optB88-vdW is close kin to rev-vdW-DF2, so their agreement shows little, and RPBE has no dispersion, so it binds large fragments too weakly. A star marks what is adsorbed. Each fragment is alone in its cell on a clean face, where a film that grows is crowded and rough. Energies are electronic, with no zero-point energy unless they say so. The slab is Ir48Si48, with its lowest 48 atoms held, in a cell of 1.57 nm² by 22.5 Å, with a dipole correction. Its k-mesh is 2×2 shifted for structures and 2×2 shifted for energies, which are extrapolated from a Gaussian smearing of 0.2 eV. Each energy had a search for lower electronic states. rev-vdW-DF2's also tested for a magnet, and the other methods have spin only where it found one. Free molecules and solids were relaxed in rev-vdW-DF2 too, in cells and meshes of their own, and each method has one cutoff for them and the slab. Atoms count as bonded within 1.22 times the sum of their covalent radii plus 0.1 Å, and hollows of different stacking aren't told apart. Wavenumbers are with the slab held still, so by the reduced mass the stretch of a bond to one of its atoms is too low, by up to about half where that atom is much the lighter.", "search": "The learned potential PET-MAD relaxed 112 starts, which were made by docking it at random sites. It then tried 64 changes to the lowest. Another learned potential relaxed 144 more starts. DFT relaxed 5 of the proposed structures.", "known_errors": ["Against 9 binding energies of H, O and small molecules on Ru, Rh and Ir, derived from measurements, the mean absolute error was 0.33 eV (29% of the mean size) in rev-vdW-DF2, 0.49 (43%) in r²SCAN+rVV10, 0.33 (29%) in optB88-vdW and 0.29 (25%) in RPBE. In rev-vdW-DF2, all of them were too strong. RPBE's error is mostly that of NH₃ and two alkanes, which it binds too weakly or not at all. In rev-vdW-DF2, 7 differences between them of over 0.2 eV (0.61 on average) were 25% off, and 100% had the right sign. So rev-vdW-DF2 missed our pass mark (0.2 eV and 25%, with differences under 50% off and 85% right in sign). Trends between faces are barely tested. No measured case had a halogen, a precursor or a large ligand, or was on Mo or a compound.", "A random 75 early fragments were searched again, about three times as hard and from another seed. In rev-vdW-DF2 that found a state over 0.1 eV lower (3% of a mean formation energy) in 6 of them, by at most 0.8 eV. The larger ones among them had had about 50 to 65 starts on PET-MAD, where later ones have 112."], "first_starts_that_became_something_else_on_PET-MAD": {"SiF* + I*": 10, "F* + I* + Si*": 5, "SiI* + F*": 2}, "formation_energy_eV": {"reaction": "HF(g) + SiH4(g) + HI(g) → SiFI* + 3 H2(g)", "rev-vdW-DF2": -3.7, "r²SCAN+rVV10": -3.99, "optB88-vdW": -3.69, "RPBE": -2.83, "range": "1.16 eV, 33% of their mean size (0.30 eV without RPBE)", "signs": "agree"}, "in_rev-vdW-DF2": {"bonded": "Si to 2 Ir; I to 1 Si", "bonds_to_the_slab_Å": {"Si2–Ir(s)": [2.31, 2.32], "I3–Si(s)": [2.79]}, "own_bonds_Å": {"F1–Si2": 1.61, "Si2–I3": 2.64}, "bader_charge_e": 0.62, "bader_charges_e": {"F1": -0.86, "Si2": 1.84, "I3": -0.35}, "work_function_eV": {"clean": 4.95, "with_it": 4.9}, "d_band_centre_of_the_bonded_atoms_when_clean_eV": -2.11, "largest_move_of_a_slab_atom_Å": 0.28, "wavenumbers_cm-1": "32 44 92 112 168 211 296 367 836", "poses_and_their_eV_above_it_on_the_structures_mesh": [["Si to 2 Ir; I to 1 Si", 0.0], ["Si to 2 Ir; I to 1 Si", 0.16], ["Si to 2 Ir", 0.16]], "structure_Å": "F1 0.00 0.00 2.48; Si2 -0.68 -0.87 1.31; I3 -2.73 -1.77 2.71; Ir(s) -1.50 -0.04 -0.69; Ir(s) 0.54 -1.98 -0.33; Si(s) -3.49 -1.24 0.08"}, "run_times": ["a search for a fragment's poses with the learned potential PET-MAD (99 atoms): 354 s on 16 vCPUs (AMD EPYC).", "relaxations with a learned potential, and not DFT (99 atoms): 14 s on one shared H100.", "rev-vdW-DF2 relaxation of a slab, 6 runs (96 to 99 atoms): 55 to 156 s each on 16 vCPUs (AMD EPYC, Intel Xeon).", "rev-vdW-DF2 single point on a slab, with a search for lower electronic states, 3 runs (96 to 99 atoms): 24 to 420 s each on 16 vCPUs (AMD EPYC, Intel Xeon).", "r²SCAN+rVV10 single point on a slab, with a search for lower electronic states, 2 runs (96 to 99 atoms): 126 to 503 s each on 16 vCPUs (AMD EPYC, Intel Xeon).", "optB88-vdW single point on a slab, with a search for lower electronic states, 2 runs (96 to 99 atoms): 24 to 78 s each on 16 vCPUs (AMD EPYC).", "RPBE single point on a slab, with a search for lower electronic states, 2 runs (96 to 99 atoms): 22 to 60 s each on 16 vCPUs (AMD EPYC, Intel Xeon).", "rev-vdW-DF2 force constants of an adsorbate by finite differences in the DFT code (99 atoms): 262 s on 16 vCPUs (AMD EPYC)."]}